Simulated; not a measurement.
{"formula": "Tb3Ga5O12", "space_group": "Ia-3d", "property": "Bader charges", "method": {"name": "r²SCAN, with Bader's analysis of the density", "program": "our DFT code", "known_error": "In our tests on ten compounds of lanthanides with 4f in the core, our DFT code's charge on the lanthanide was 0.03 to 0.08 e higher than VASP's, and no other element's differed by more."}, "notes": ["Sites are numbered by element in the order of the structure's list, and are given only where an element's atoms differ by 0.05 e or more.", "A Bader charge is not an oxidation state: in a salt it's usually smaller, and in an alloy it also counts how the atoms share the space.", "Our own script averages the atoms' charges, and gives any maximum of the density on a bond between two like atoms of a non-metal or metalloid to those atoms.", "The remaining notes are on the crystal's structure and ground state.", "Tb is calculated as trivalent, with its 4f electrons held in the core, so their moment and levels are left out. Its PAW file is pslibrary's, regenerated with an added f projector that was set by agreement with VASP.", "Tb's filled 4f level can really lie above the anions' bands, and narrow the gap greatly.", "The gap in r²SCAN is usually too narrow, unless a real 4f level lies inside it."], "structure": {"cell": {"a": 12.304}, "sites": [["Tb", "24c", 0.125, 0, 0.25], ["Ga", "16a", 0, 0, 0], ["Ga", "24d", 0.375, 0, 0.25], ["O", "96h", 0.028, 0.0551, 0.6497]], "relaxed_in": "r²SCAN", "starting_structure": "a calculated one from the Materials Project"}, "values": {"mean_charges_e": {"Tb": 2.23, "Ga": 1.95, "O": -1.37}, "charges_of_unlike_sites_e": {"Ga1": 2.03, "Ga2": 1.9}, "mean_basin_volumes_Å3": {"Tb": 13.2, "Ga": 8.1, "O": 12.7}}, "ground_state": {"method": "r²SCAN", "program": "our DFT code", "energy_above_hull_meV_per_atom": 0, "magnetic_order_without_4f_moments": "none"}, "run_times": {"this_property": ["Our DFT code, r²SCAN single point with Bader charges (80 atoms, 4×4×4 k-mesh): 58 s on 16 vCPUs (Intel Xeon)."]}}